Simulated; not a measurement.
{"formula": "Y4RuIn2", "space_group": "C2/m", "property": "Bader charges", "method": {"name": "r²SCAN, with Bader's analysis of the density", "program": "our DFT code", "known_error": "In our tests on over 100 crystals, our DFT code's and VASP's mean charges of an element differed by 0.01 e in the median, and by about 0.3 e at most, in perchlorates, where our DFT code's match a calculation with all the electrons."}, "notes": ["Sites are numbered by element in the order of the structure's list, and are given only where an element's atoms differ by 0.05 e or more.", "A Bader charge is not an oxidation state: in a salt it's usually smaller, and in an alloy it also counts how the atoms share the space.", "Our own script averages the atoms' charges, and gives any maximum of the density on a bond between two like atoms of a non-metal or metalloid to those atoms.", "Electrons between the atoms, as in an electride, count as an atom's unless the density has a maximum there."], "values": {"mean_charges_e": {"Y": 1.45, "Ru": -2.36, "In": -1.71}, "charges_of_unlike_sites_e": {"Y1": 1.49, "Y2": 1.41}, "mean_basin_volumes_Å3": {"Y": 18.9, "Ru": 34.9, "In": 38.8}}, "structure": {"cell": {"a": 11.268, "b": 4.705, "c": 8.707, "beta": 125.39}, "sites": [["Y", "4i", 0.0717, 0, 0.355], ["Y", "4i", 0.3304, 0, 0.9401], ["Ru", "2a", 0, 0, 0], ["In", "4i", 0.3446, 0, 0.3275]], "relaxed_in": "r²SCAN", "starting_structure": "a calculated one from the Alexandria database"}, "ground_state": {"method": "r²SCAN", "program": "our DFT code", "energy_above_hull_meV_per_atom": 48, "magnetic_order": "none"}, "run_times": {"this_property": ["Our DFT code, r²SCAN single point with Bader charges (7 atoms, 540 k-points): 11 s on 16 vCPUs (AMD EPYC)."]}}